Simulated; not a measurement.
{"formula": "BiCu2Se3", "space_group": "C2/m", "property": "optical response and colour of a metal", "method": {"name": "r²SCAN+rVV10", "program": "dft", "known_error": "In our tests on 21 metals, its reflectance near 633 nm missed the measured one by 4 percentage points in the median, but by 19 to 28 in copper, TiN and AuAl₂, and in an earlier test by 38 in VN."}, "notes": ["The spectrum is that of independent particles, without local fields or spin–orbit coupling. The free electrons' damping isn't calculated, but taken as 0.1 eV. The transitions between bands are smeared by 0.1 eV, and their lifetimes, which would smooth peaks and dips, are left out.", "A reflectance is a flat surface's at normal incidence, and the colour is that of its mirror reflection in daylight. They and ε are means over polarisations. The film is free-standing and has that mean ε, and the sunlight is AM1.5G. The sphere is far smaller than the wavelength, and a value for a range is a mean over photon energy.", "r²SCAN+rVV10 puts the filled d bands of Cu too high, so any transitions from them begin too low, in a true metal by some tenths of an eV.", "The lowest plasmon is taken as the first energy at which ε₁ rises through zero with an ε₂ under 2, or under 5 if that zero is sharp. The strongest peak of energy loss can lie far higher."], "structure": {"cell": {"a": 22.09, "b": 3.947, "c": 6.632, "beta": 106.15}, "sites": [["Bi", "4i", 0.138, 0, 0.448], ["Cu", "4i", 0.2166, 0, 0.8946], ["Cu", "4i", 0.4499, 0, 0.3504], ["Se", "4i", 0.1009, 0, 0.8255], ["Se", "4i", 0.2557, 0, 0.2731], ["Se", "4i", 0.4508, 0, 0.7365]], "relaxed_in": "r²SCAN+rVV10", "starting_structure": "a calculated one from the Alexandria database"}, "values": {"unscreened_plasma_energy_of_free_electrons_eV": 2.24, "least_unscreened_plasma_energy_over_polarisations_eV": 1.58, "polarisation_of_plasmon_and_onset": "in the direction in which the crystal conducts best", "lowest_plasmon_eV": 1.33, "interband_onset_eV": null, "width_of_clear_window_above_plasmon_eV": 0.0, "reflectance_percent": {"450 nm": 41, "550 nm": 38, "633 nm": 35, "650 nm": 35}, "permittivity_at_633_nm": {"ε1": 14, "ε2": 7.6}, "interband_ε2": {"0.5 eV": 19, "0.75 eV": 10, "1 eV": 5.7, "1.25 eV": 2.3, "1.5 eV": 2.0, "2 eV": 8.4, "3 eV": 12, "5 eV": 8.0}, "colour_CIELAB": {"L*": 68, "a*": -1, "b*": -3, "C*": 3}, "sunlight_absorbed_by_an_opaque_piece_percent": 63, "daylight_through_a_10_nm_film_percent": 35, "width_of_hyperbolic_range_eV": 0.0, "absorption_of_a_small_sphere_in_water_um2_per_um3": {"400 to 700 nm": 9.8, "700 to 1350 nm": 6.7}, "mean_interband_ε2_from_800_to_2500_nm": 6.5}, "ground_state": {"method": "r²SCAN+rVV10", "program": "dft", "energy_above_hull_meV_per_atom": 100, "magnetic_order": "none"}, "notes_on_the_results": {"notes": ["The free electrons' plasma energy is 2.24 eV (3.0 along b, 1.9 nearly perpendicular to the ab plane and 1.6 at 9° from a). The plasmon is given for light polarised in the direction in which the crystal conducts best. With the transitions between bands, the lowest plasmon lies at 1.33 eV, where that polarisation's ε₁ rises through zero and ε₂, with the free electrons' part, is 2.2. With such a loss a zero counts only if its width is under a fifth of its energy, and this one's width is 0.15 eV, which depends on the assumed damping.", "Up to 8 eV, the mean ε₂ of the transitions between bands has local peaks of 13 at 2.8 eV and 9.1 at 5.2 eV. For light polarised in the direction in which the crystal conducts best, the ε₂ of the transitions between bands is already over 1 at 0.3 eV, the lowest energy that is looked at, so no onset is given. It is over 1 at the plasmon, so no clear window, in which it would stay under 1, opens there.", "At 633 nm, by axis, ε is 7.9 + 4.0i along b, 13 + 6.7i at 16° from c and 20 + 12i at 32° from a. Depending on the polarisation, the reflectance runs from 26 to 45%, a contrast of 19 points.", "Between 0.5 and 5 eV, a small sphere of it in water absorbs with its most prominent peak at 1.24 eV, where its cross-section for each volume is 14 μm² per μm³ and ε is −2.8 + 3.4i for the polarisation that absorbs most. By 5 eV that cross-section has risen further, to 41. The sphere's plasmon needs ε₁ near −3.5 and a small ε₂.", "From 5.33 eV to 6.26 eV, ε₁ is negative for one polarisation and positive for another, and that is the widest of several such stretches. But to count as hyperbolic it has to be larger in size than ε₂ in both, and no such range is 0.05 eV wide. Within that stretch it comes nearest at 5.78 eV, where ε is −0.91 + 8.9i along c and 0.74 + 7.5i along b."]}, "run_times": {"this_property": ["r²SCAN+rVV10 single point with independent-particle optics (12 atoms, 225 k-points, 180 bands, k·p interpolation between the k-points): 87 s on 16 vCPUs (Intel Xeon)."]}}